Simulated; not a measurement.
{"material": "amorphous Er₀.₈Ti₀.₂O₀.₉₇N₀.₄₂ on Ge", "family": "amorphous insulators on silicon, germanium and other cubic channels", "design": {"channel": "Ge", "host": "Er", "guest": "Ti", "share": 0.2, "nitrogen": 0.3}, "what": "one periodic stack of amorphous Er₀.₈Ti₀.₂O₀.₉₇N₀.₄₂ and Ge(001), with two interfaces", "formula": "Er43Ti11Ge88N27O62", "method": "A stack is periodic, with two abrupt interfaces on Ge(001), and has no native oxide, interlayer, hydrogen or fixed charge. The insulator has just enough extra anions to take the electrons of the faces' cut bonds. The insulator was melted and quenched between the faces by the learned potential PET-MAD, with every mass set to 25 u, under restraints that keep the channel whole, its back bonds free of anions, the anions apart and the film unpolarised. Then r²SCAN relaxed it for up to about eight steps at one k-point, with the channel's inner planes held, and lined up the two sides by the potentials at their atoms. The insulator's edges are medians over 6 cells of the glass alone, which PET-MAD quenched and r²SCAN relaxed. They are from PBE0 with 1/ε∞ of exact exchange, in one snapshot of PET-MAD's zero-point and 300 K vibrations. The channel's edges are HSE06's at r²SCAN's lattice, with the valence edge raised as spin–orbit coupling raises r²SCAN's. The code is our DFT code, but for the channel's lattice and spin–orbit shift and the glass's ε∞, which are VASP's.", "check_against_measurements": {"summary": "This method failed its check, against internal photoemission from one group on 12 channels and photoemission from seven groups on silicon. Between channels, a change in the insulator's conduction edge over the channel's valence edge was 0.68 eV off (root mean square), where 0.5 was allowed and predicting no change gives 0.70. A change of insulator was 0.69 eV off for electrons, against 0.64, and 0.87 for holes, against 0.92. Without silica, both were about twice as far off as predicting no change. Against internal photoemission, the conduction edges of insulators other than silica lay 0.5 eV too low on silicon, on average, and 0.5 eV too high on germanium. Barriers for holes were 0.7 eV too high on average, and Al₂O₃'s and HfO₂'s on silicon 0.9 to 2.3 eV too high. Nine of the alloy channels weren't compared, SiGe among them. The channel's gap, which the barrier for electrons subtracts, is unchecked, as are the density, the permittivity and the bonds.", "properties": {}}, "known_limit": "Where our DFT code holds a lanthanide's 4f shell in the core, it uses pslibrary's PAW files with an added f projector. That projector was set by agreement with VASP, so a repeat in VASP isn't wholly independent.", "caveats": ["The potential feels no long-range field, and it sets where the ions near the interface end up, and so the interface's dipole. Melting eight pairs again in r²SCAN moved their mean barriers by up to 0.7 eV, and the standard errors leave that out.", "A stack has a gap if r²SCAN gives it over 0.3 eV at its one k-point. The others are averaged in, and the mean is unsound if they are the majority.", "The learned potential treated Er as Y. DFT has Er with its 4f shell in the core, so the edges leave out any 4f levels.", "By our own rule, a cell is partly crystallised if its cations' strongest Bragg peak is over half a perfect crystal's. Glassy ones have 0.15 to 0.4 of it, and some lie between.", "The hybrid's gaps of these glasses can miss those of real films by about 2 eV either way. Silica's is 9.9 eV against a measured 8.9 (Afanas'ev and Stesmans, 2000)."], "this_stack": {"electron_barrier_ev": null, "hole_barrier_ev": null, "r2scan_gap_at_one_k_point_ev": 0.077}, "mean_of_all_stacks": {"electron_barrier_ev": null, "hole_barrier_ev": null, "percent_with_a_gap": 40.0}, "partly_crystallised": false, "strongest_bragg_peak_of_the_cations": 0.297, "mean_atom_of_the_channel_faces": {"bonds_to_insulator_anions": 1.875, "bonds_to_insulator_cations": 0.062, "bonds_along_the_face": 0.125, "share_with_under_four_bonds": 0.0}, "largest_force_left_ev_angstrom": 0.126, "quench_ps": 13.8, "structure_from_learned_potential": {"lattice_angstrom": [[11.361, 0.0, 0.0], [0.0, 11.361, 0.0], [0.0, 0.0, 33.06]], "sites_fractional": [["Ge", 0.967, 0.978, 0.4359], ["Ge", 0.2586, 0.2703, 0.4393], ["Ge", 0.9932, 0.5077, 0.4384], ["Ge", 0.3102, 0.7665, 0.4393], ["Ge", 0.5066, 0.0078, 0.4167], ["Ge", 0.7222, 0.2098, 0.4374], ["Ge", 0.4882, 0.4613, 0.4346], ["Ge", 0.7414, 0.7698, 0.4202], ["Ge", 0.1257, 0.3846, 0.3926], ["Ge", 0.3635, 0.1407, 0.3879], ["Ge", 0.1324, 0.8672, 0.3983], ["Ge", 0.3867, 0.6178, 0.3902], ["Ge", 0.6223, 0.3545, 0.3898], ["Ge", 0.874, 0.1252, 0.3897], ["Ge", 0.6259, 0.8852, 0.3741], ["Ge", 0.8665, 0.6157, 0.3889], ["Ge", 0.0038, 0.2544, 0.3474], ["Ge", 0.2438, 0.9983, 0.348], ["Ge", 0.0014, 0.7479, 0.3483], ["Ge", 0.2508, 0.5018, 0.3463], ["Ge", 0.4962, 0.2474, 0.3431], ["Ge", 0.7613, 0.0104, 0.3404], ["Ge", 0.4974, 0.7443, 0.3421], ["Ge", 0.7432, 0.4914, 0.3459], ["Ge", 0.125, 0.125, 0.3007], ["Ge", 0.375, 0.375, 0.3007], ["Ge", 0.125, 0.625, 0.3007], ["Ge", 0.375, 0.875, 0.3007], ["Ge", 0.625, 0.125, 0.3007], ["Ge", 0.875, 0.375, 0.3007], ["Ge", 0.625, 0.625, 0.3007], ["Ge", 0.875, 0.875, 0.3007], ["Ge", 0.0, 0.0, 0.2577], ["Ge", 0.25, 0.25, 0.2577], ["Ge", 0.0, 0.5, 0.2577], ["Ge", 0.25, 0.75, 0.2577], ["Ge", 0.5, 0.0, 0.2577], ["Ge", 0.75, 0.25, 0.2577], ["Ge", 0.5, 0.5, 0.2577], ["Ge", 0.75, 0.75, 0.2577], ["Ge", 0.125, 0.375, 0.2148], ["Ge", 0.375, 0.125, 0.2148], ["Ge", 0.125, 0.875, 0.2148], ["Ge", 0.375, 0.625, 0.2148], ["Ge", 0.625, 0.375, 0.2148], ["Ge", 0.875, 0.125, 0.2148], ["Ge", 0.625, 0.875, 0.2148], ["Ge", 0.875, 0.625, 0.2148], ["Ge", 0.0, 0.25, 0.1718], ["Ge", 0.25, 0.0, 0.1718], ["Ge", 0.0, 0.75, 0.1718], ["Ge", 0.25, 0.5, 0.1718], ["Ge", 0.5, 0.25, 0.1718], ["Ge", 0.75, 0.0, 0.1718], ["Ge", 0.5, 0.75, 0.1718], ["Ge", 0.75, 0.5, 0.1718], ["Ge", 0.125, 0.125, 0.1289], ["Ge", 0.375, 0.375, 0.1289], ["Ge", 0.125, 0.625, 0.1289], ["Ge", 0.375, 0.875, 0.1289], ["Ge", 0.625, 0.125, 0.1289], ["Ge", 0.875, 0.375, 0.1289], ["Ge", 0.625, 0.625, 0.1289], ["Ge", 0.875, 0.875, 0.1289], ["Ge", 0.9961, 0.0034, 0.0838], ["Ge", 0.2491, 0.2526, 0.0849], ["Ge", 0.9945, 0.5055, 0.0889], ["Ge", 0.2475, 0.7549, 0.0851], ["Ge", 0.5015, 0.9991, 0.0847], ["Ge", 0.7444, 0.2561, 0.0857], ["Ge", 0.495, 0.5023, 0.0835], ["Ge", 0.7462, 0.7567, 0.0841], ["Ge", 0.1213, 0.3893, 0.0467], ["Ge", 0.3713, 0.1221, 0.0431], ["Ge", 0.1248, 0.8808, 0.0403], ["Ge", 0.3676, 0.6295, 0.0401], ["Ge", 0.6215, 0.3792, 0.0406], ["Ge", 0.8739, 0.1394, 0.043], ["Ge", 0.6328, 0.8868, 0.0379], ["Ge", 0.874, 0.627, 0.0447], ["Ge", 0.9765, 0.2959, 0.0033], ["Ge", 0.2532, 0.0021, 0.9934], ["Ge", 0.0369, 0.7099, 0.0047], ["Ge", 0.1995, 0.5406, 0.0008], ["Ge", 0.5176, 0.223, 0.0004], ["Ge", 0.747, 0.0382, 0.9937], ["Ge", 0.4795, 0.7752, 0.9989], ["Ge", 0.7645, 0.495, 0.9991], ["Er", 0.5965, 0.9318, 0.8478], ["O", 0.6695, 0.0839, 0.6945], ["N", 0.5496, 0.442, 0.8126], ["O", 0.4181, 0.2804, 0.8627], ["O", 0.6528, 0.7393, 0.4638], ["Er", 0.0018, 0.1046, 0.9195], ["N", 0.3544, 0.3162, 0.6379], ["O", 0.617, 0.1082, 0.5649], ["N", 0.0933, 0.5723, 0.7209], ["O", 0.5931, 0.5151, 0.6454], ["Ti", 0.9413, 0.2255, 0.7578], ["Er", 0.3888, 0.3307, 0.7883], ["Er", 0.4379, 0.4137, 0.6875], ["O", 0.2189, 0.3957, 0.8134], ["O", 0.6348, 0.8074, 0.7979], ["N", 0.9495, 0.4352, 0.4847], ["O", 0.1142, 0.8488, 0.7177], ["O", 0.126, 0.6212, 0.8001], ["Er", 0.2382, 0.992, 0.7437], ["N", 0.4161, 0.9221, 0.7182], ["Er", 0.8191, 0.4073, 0.9105], ["N", 0.8377, 0.6287, 0.7927], ["O", 0.8528, 0.9929, 0.9564], ["O", 0.9172, 0.2451, 0.6998], ["O", 0.6342, 0.6421, 0.7425], ["O", 0.5631, 0.7103, 0.5629], ["O", 0.8028, 0.6292, 0.5358], ["Er", 0.2429, 0.2619, 0.9358], ["O", 0.784, 0.7137, 0.6143], ["O", 0.5784, 0.4848, 0.4785], ["Er", 0.2905, 0.1325, 0.6266], ["Ti", 0.509, 0.8039, 0.4817], ["O", 0.4411, 0.7956, 0.8545], ["O", 0.3643, 0.3839, 0.4587], ["Er", 0.9884, 0.9781, 0.5707], ["N", 0.1986, 0.9406, 0.8114], ["Ti", 0.1569, 0.483, 0.7662], ["N", 0.5046, 0.7352, 0.9478], ["O", 0.3498, 0.1383, 0.7794], ["O", 0.9027, 0.2423, 0.8904], ["N", 0.8715, 0.3899, 0.9782], ["Er", 0.7254, 0.638, 0.6775], ["O", 0.0687, 0.8863, 0.6227], ["N", 0.32, 0.5825, 0.5727], ["O", 0.4314, 0.2632, 0.9563], ["Er", 0.6903, 0.074, 0.6284], ["Er", 0.1926, 0.699, 0.6796], ["Ti", 0.2113, 0.124, 0.5333], ["Er", 0.756, 0.4286, 0.511], ["N", 0.1871, 0.0856, 0.681], ["O", 0.9643, 0.9657, 0.8769], ["O", 0.9425, 0.1679, 0.8139], ["Er", 0.2592, 0.7549, 0.8265], ["O", 0.9557, 0.0299, 0.487], ["Er", 0.1973, 0.7814, 0.5829], ["O", 0.0703, 0.2392, 0.965], ["O", 0.2282, 0.7415, 0.8921], ["Er", 0.0224, 0.9873, 0.6761], ["N", 0.7716, 0.2324, 0.4891], ["O", 0.078, 0.4456, 0.5692], ["Er", 0.7173, 0.2699, 0.7017], ["N", 0.222, 0.0518, 0.9435], ["Er", 0.8654, 0.8368, 0.9103], ["N", 0.3666, 0.6017, 0.6821], ["Er", 0.5375, 0.6527, 0.8237], ["Ti", 0.7635, 0.7539, 0.7679], ["N", 0.2239, 0.9664, 0.5535], ["Er", 0.1543, 0.2607, 0.7051], ["Ti", 0.8831, 0.5804, 0.8462], ["O", 0.686, 0.7919, 0.8928], ["O", 0.7716, 0.4599, 0.7142], ["O", 0.064, 0.6368, 0.4609], ["O", 0.2836, 0.3908, 0.7346], ["Er", 0.4708, 0.5668, 0.5299], ["O", 0.0489, 0.0984, 0.7479], ["Er", 0.0032, 0.9837, 0.8132], ["Er", 0.4595, 0.6524, 0.6234], ["O", 0.337, 0.8136, 0.6329], ["O", 0.6209, 0.0794, 0.4492], ["N", 0.8101, 0.8823, 0.546], ["Er", 0.5527, 0.158, 0.9105], ["Ti", 0.7077, 0.4247, 0.6119], ["O", 0.1578, 0.2013, 0.8778], ["Er", 0.7596, 0.1987, 0.8367], ["O", 0.6926, 0.0672, 0.8802], ["N", 0.3521, 0.1738, 0.5581], ["Er", 0.9226, 0.7413, 0.4992], ["N", 0.1821, 0.1987, 0.4794], ["Er", 0.7116, 0.0364, 0.5125], ["O", 0.8438, 0.4981, 0.6409], ["Er", 0.9615, 0.2736, 0.6036], ["Ti", 0.4485, 0.904, 0.6627], ["Er", 0.9875, 0.2325, 0.4944], ["O", 0.0794, 0.3507, 0.6516], ["O", 0.9594, 0.7076, 0.8704], ["N", 0.0351, 0.3602, 0.7609], ["N", 0.6242, 0.126, 0.9746], ["Er", 0.435, 0.9929, 0.5615], ["O", 0.8342, 0.3947, 0.5717], ["Ti", 0.5293, 0.4042, 0.8651], ["Er", 0.4642, 0.7183, 0.7283], ["O", 0.2026, 0.4811, 0.9504], ["Er", 0.0385, 0.3277, 0.8421], ["O", 0.7504, 0.5717, 0.8741], ["O", 0.6551, 0.3153, 0.8853], ["O", 0.5623, 0.78, 0.6649], ["O", 0.3616, 0.8826, 0.9851], ["Er", 0.0111, 0.7199, 0.7569], ["N", 0.7088, 0.5631, 0.9542], ["O", 0.5149, 0.5567, 0.8853], ["O", 0.108, 0.6237, 0.6287], ["N", 0.6804, 0.278, 0.6312], ["O", 0.8865, 0.8631, 0.7828], ["O", 0.4378, 0.0202, 0.8825], ["Er", 0.1486, 0.5536, 0.5175], ["O", 0.8492, 0.4061, 0.8293], ["O", 0.9914, 0.7347, 0.9535], ["N", 0.0571, 0.1697, 0.557], ["Er", 0.9476, 0.5864, 0.5895], ["N", 0.4288, 0.8865, 0.4421], ["O", 0.5509, 0.9238, 0.515], ["O", 0.9946, 0.4816, 0.8824], ["N", 0.0556, 0.7031, 0.5443], ["Er", 0.9565, 0.452, 0.6949], ["Er", 0.5344, 0.0856, 0.7449], ["O", 0.5297, 0.2873, 0.731], ["O", 0.8546, 0.8604, 0.4457], ["O", 0.5983, 0.4307, 0.5648], ["Er", 0.2173, 0.4598, 0.6142], ["Er", 0.7307, 0.4595, 0.7781], ["O", 0.8443, 0.7381, 0.7159], ["Er", 0.3666, 0.8542, 0.9151], ["O", 0.8955, 0.0802, 0.6214], ["O", 0.616, 0.0782, 0.8022], ["Er", 0.0952, 0.6235, 0.9113], ["Ti", 0.7269, 0.7498, 0.5654], ["O", 0.3855, 0.6674, 0.7849], ["N", 0.3737, 0.6994, 0.4877], ["Er", 0.504, 0.2684, 0.5864], ["Er", 0.2964, 0.0942, 0.8439], ["O", 0.7758, 0.2595, 0.7672], ["Ti", 0.6207, 0.6523, 0.9185], ["N", 0.4727, 0.035, 0.6294]]}, "structure_after_r2scan": {"lattice_angstrom": [[11.361, 0.0, 0.0], [0.0, 11.361, 0.0], [0.0, 0.0, 33.06]], "sites_fractional": [["Ge", 0.9693, 0.9748, 0.4351], ["Ge", 0.2547, 0.2712, 0.4398], ["Ge", 0.9881, 0.5067, 0.4411], ["Ge", 0.3157, 0.7617, 0.4394], ["Ge", 0.5054, 0.0038, 0.4179], ["Ge", 0.7221, 0.2019, 0.4399], ["Ge", 0.4921, 0.4562, 0.4346], ["Ge", 0.7407, 0.7692, 0.4229], ["Ge", 0.1242, 0.3893, 0.3932], ["Ge", 0.3623, 0.1379, 0.3888], ["Ge", 0.1334, 0.8651, 0.3975], ["Ge", 0.3896, 0.6139, 0.39], ["Ge", 0.6266, 0.3505, 0.39], ["Ge", 0.8745, 0.1242, 0.39], ["Ge", 0.6269, 0.8825, 0.3754], ["Ge", 0.8674, 0.6168, 0.3901], ["Ge", 0.0043, 0.2561, 0.348], ["Ge", 0.2446, 0.9969, 0.3479], ["Ge", 0.0007, 0.7473, 0.3485], ["Ge", 0.2511, 0.501, 0.3461], ["Ge", 0.4955, 0.2459, 0.3439], ["Ge", 0.7601, 0.0092, 0.3412], ["Ge", 0.4974, 0.7438, 0.3428], ["Ge", 0.7453, 0.4918, 0.3465], ["Ge", 0.125, 0.125, 0.3007], ["Ge", 0.375, 0.375, 0.3007], ["Ge", 0.125, 0.625, 0.3007], ["Ge", 0.375, 0.875, 0.3007], ["Ge", 0.625, 0.125, 0.3007], ["Ge", 0.875, 0.375, 0.3007], ["Ge", 0.625, 0.625, 0.3007], ["Ge", 0.875, 0.875, 0.3007], ["Ge", 0.0, 0.0, 0.2577], ["Ge", 0.25, 0.25, 0.2577], ["Ge", 0.0, 0.5, 0.2577], ["Ge", 0.25, 0.75, 0.2577], ["Ge", 0.5, 0.0, 0.2577], ["Ge", 0.75, 0.25, 0.2577], ["Ge", 0.5, 0.5, 0.2577], ["Ge", 0.75, 0.75, 0.2577], ["Ge", 0.125, 0.375, 0.2148], ["Ge", 0.375, 0.125, 0.2148], ["Ge", 0.125, 0.875, 0.2148], ["Ge", 0.375, 0.625, 0.2148], ["Ge", 0.625, 0.375, 0.2148], ["Ge", 0.875, 0.125, 0.2148], ["Ge", 0.625, 0.875, 0.2148], ["Ge", 0.875, 0.625, 0.2148], ["Ge", 0.0, 0.25, 0.1718], ["Ge", 0.25, 0.0, 0.1718], ["Ge", 0.0, 0.75, 0.1718], ["Ge", 0.25, 0.5, 0.1718], ["Ge", 0.5, 0.25, 0.1718], ["Ge", 0.75, 0.0, 0.1718], ["Ge", 0.5, 0.75, 0.1718], ["Ge", 0.75, 0.5, 0.1718], ["Ge", 0.125, 0.125, 0.1289], ["Ge", 0.375, 0.375, 0.1289], ["Ge", 0.125, 0.625, 0.1289], ["Ge", 0.375, 0.875, 0.1289], ["Ge", 0.625, 0.125, 0.1289], ["Ge", 0.875, 0.375, 0.1289], ["Ge", 0.625, 0.625, 0.1289], ["Ge", 0.875, 0.875, 0.1289], ["Ge", 0.9969, 0.0029, 0.0838], ["Ge", 0.2504, 0.2511, 0.0847], ["Ge", 0.9948, 0.5044, 0.0883], ["Ge", 0.2489, 0.7538, 0.0849], ["Ge", 0.5025, 0.9981, 0.0842], ["Ge", 0.7448, 0.2548, 0.0847], ["Ge", 0.4963, 0.5007, 0.083], ["Ge", 0.7467, 0.7551, 0.0839], ["Ge", 0.1224, 0.387, 0.0457], ["Ge", 0.3709, 0.1184, 0.0415], ["Ge", 0.1235, 0.8781, 0.04], ["Ge", 0.369, 0.6285, 0.0393], ["Ge", 0.6208, 0.3761, 0.0383], ["Ge", 0.8758, 0.1373, 0.0415], ["Ge", 0.6327, 0.8842, 0.0364], ["Ge", 0.8724, 0.6244, 0.0432], ["Ge", 0.9783, 0.2944, 0.0014], ["Ge", 0.2534, 0.9926, 0.9927], ["Ge", 0.037, 0.7075, 0.0039], ["Ge", 0.1976, 0.5428, 0.0008], ["Ge", 0.5184, 0.2153, 0.9974], ["Ge", 0.7489, 0.0355, 0.9918], ["Ge", 0.4798, 0.7723, 0.9969], ["Ge", 0.7668, 0.4902, 0.9968], ["Er", 0.6032, 0.9294, 0.8466], ["O", 0.6596, 0.0883, 0.6936], ["N", 0.5602, 0.4439, 0.81], ["O", 0.4327, 0.2778, 0.8576], ["O", 0.6481, 0.7486, 0.4663], ["Er", 0.9991, 0.097, 0.9191], ["N", 0.3416, 0.3178, 0.6456], ["O", 0.5978, 0.1253, 0.5658], ["N", 0.0966, 0.5631, 0.7192], ["O", 0.5969, 0.5248, 0.6429], ["Ti", 0.9495, 0.2139, 0.7539], ["Er", 0.3975, 0.3284, 0.7884], ["Er", 0.447, 0.4207, 0.6893], ["O", 0.2195, 0.3854, 0.8115], ["O", 0.6486, 0.7997, 0.799], ["N", 0.9161, 0.4058, 0.4732], ["O", 0.1276, 0.8442, 0.7167], ["O", 0.1395, 0.6203, 0.7973], ["Er", 0.2479, 0.995, 0.7446], ["N", 0.4214, 0.9247, 0.7196], ["Er", 0.8276, 0.4026, 0.908], ["N", 0.8501, 0.6183, 0.7898], ["O", 0.8548, 0.9893, 0.9541], ["O", 0.9099, 0.2346, 0.6961], ["O", 0.645, 0.6481, 0.7385], ["O", 0.5707, 0.7103, 0.5604], ["O", 0.8218, 0.6384, 0.5361], ["Er", 0.2419, 0.2396, 0.9356], ["O", 0.7922, 0.7149, 0.6143], ["O", 0.5796, 0.4803, 0.4786], ["Er", 0.2845, 0.1287, 0.6286], ["Ti", 0.5037, 0.805, 0.4865], ["O", 0.4482, 0.796, 0.853], ["O", 0.3688, 0.3773, 0.4558], ["Er", 0.9697, 0.9936, 0.5722], ["N", 0.207, 0.9416, 0.8103], ["Ti", 0.1653, 0.4764, 0.765], ["N", 0.5091, 0.7348, 0.9454], ["O", 0.3573, 0.1387, 0.7785], ["O", 0.9094, 0.2372, 0.8883], ["N", 0.8724, 0.3847, 0.9754], ["Er", 0.7349, 0.6361, 0.6775], ["O", 0.0524, 0.9175, 0.6248], ["N", 0.3392, 0.5701, 0.5743], ["O", 0.4316, 0.2511, 0.9527], ["Er", 0.6734, 0.0883, 0.6285], ["Er", 0.2042, 0.6881, 0.6825], ["Ti", 0.2029, 0.1432, 0.5373], ["Er", 0.7516, 0.4143, 0.5111], ["N", 0.1914, 0.0952, 0.6852], ["O", 0.964, 0.9634, 0.8754], ["O", 0.9542, 0.166, 0.812], ["Er", 0.2682, 0.755, 0.8244], ["O", 0.9696, 0.0232, 0.486], ["Er", 0.1827, 0.8202, 0.5934], ["O", 0.0692, 0.2366, 0.9624], ["O", 0.235, 0.7376, 0.8886], ["Er", 0.0312, 0.9896, 0.6855], ["N", 0.7641, 0.2188, 0.4923], ["O", 0.0894, 0.4816, 0.5628], ["Er", 0.7178, 0.268, 0.7031], ["N", 0.2159, 0.0439, 0.9432], ["Er", 0.8721, 0.8313, 0.9085], ["N", 0.3803, 0.605, 0.6836], ["Er", 0.5447, 0.6533, 0.8233], ["Ti", 0.7752, 0.747, 0.7671], ["N", 0.2276, 0.9903, 0.5606], ["Er", 0.1841, 0.2839, 0.6974], ["Ti", 0.8912, 0.5735, 0.8445], ["O", 0.6942, 0.7879, 0.8903], ["O", 0.7741, 0.4567, 0.7132], ["O", 0.0534, 0.6257, 0.4705], ["O", 0.2998, 0.4004, 0.7354], ["Er", 0.4841, 0.5646, 0.5319], ["O", 0.0272, 0.0666, 0.7475], ["Er", 0.0102, 0.9795, 0.8121], ["Er", 0.4606, 0.6583, 0.6246], ["O", 0.332, 0.8129, 0.6371], ["O", 0.6179, 0.0738, 0.4506], ["N", 0.8032, 0.8904, 0.5455], ["Er", 0.5589, 0.1572, 0.9069], ["Ti", 0.708, 0.4288, 0.6117], ["O", 0.1668, 0.1943, 0.8767], ["Er", 0.7718, 0.1929, 0.8357], ["O", 0.6979, 0.0646, 0.878], ["N", 0.3401, 0.2014, 0.5617], ["Er", 0.9321, 0.7605, 0.5031], ["N", 0.1773, 0.204, 0.4804], ["Er", 0.6928, 0.0415, 0.5171], ["O", 0.8508, 0.4971, 0.6394], ["Er", 0.9435, 0.2722, 0.6061], ["Ti", 0.4481, 0.9074, 0.6638], ["Er", 0.9803, 0.2256, 0.4939], ["O", 0.0756, 0.3544, 0.6481], ["O", 0.9625, 0.702, 0.8697], ["N", 0.0514, 0.3447, 0.7529], ["N", 0.6283, 0.1237, 0.9711], ["Er", 0.4276, 0.0189, 0.5622], ["O", 0.8323, 0.3907, 0.5706], ["Ti", 0.542, 0.4034, 0.8624], ["Er", 0.4764, 0.7235, 0.7282], ["O", 0.1993, 0.4921, 0.9501], ["Er", 0.0457, 0.3191, 0.8422], ["O", 0.7561, 0.5618, 0.8706], ["O", 0.6668, 0.3101, 0.882], ["O", 0.5634, 0.788, 0.6631], ["O", 0.3627, 0.8776, 0.9816], ["Er", 0.0193, 0.7136, 0.7556], ["N", 0.7146, 0.5594, 0.9511], ["O", 0.5209, 0.5558, 0.8827], ["O", 0.1201, 0.6334, 0.6285], ["N", 0.6686, 0.2874, 0.6332], ["O", 0.9011, 0.8521, 0.7826], ["O", 0.4425, 0.0191, 0.8808], ["Er", 0.1805, 0.6022, 0.5231], ["O", 0.8626, 0.399, 0.8271], ["O", 0.9984, 0.7312, 0.9517], ["N", 0.0443, 0.1819, 0.5575], ["Er", 0.9568, 0.5971, 0.5896], ["N", 0.4301, 0.8818, 0.4435], ["O", 0.535, 0.9323, 0.518], ["O", 0.0021, 0.4761, 0.8812], ["N", 0.066, 0.7382, 0.5482], ["Er", 0.9579, 0.4421, 0.6947], ["Er", 0.5359, 0.0881, 0.7455], ["O", 0.5335, 0.2889, 0.7324], ["O", 0.8612, 0.8554, 0.4453], ["O", 0.5989, 0.4297, 0.5638], ["Er", 0.2143, 0.464, 0.611], ["Er", 0.7418, 0.4518, 0.778], ["O", 0.857, 0.7322, 0.7147], ["Er", 0.3723, 0.8492, 0.9121], ["O", 0.8618, 0.0973, 0.6121], ["O", 0.6242, 0.0713, 0.8006], ["Er", 0.1011, 0.6216, 0.9094], ["Ti", 0.7333, 0.7513, 0.5656], ["O", 0.3979, 0.6723, 0.7837], ["N", 0.3676, 0.6963, 0.4895], ["Er", 0.4893, 0.2881, 0.5913], ["Er", 0.3038, 0.093, 0.8423], ["O", 0.7857, 0.2567, 0.7662], ["Ti", 0.6255, 0.6508, 0.9169], ["N", 0.4621, 0.0397, 0.6295]]}, "definitions": "The barrier for holes is the channel's valence edge less the insulator's, and that for electrons is the insulator's conduction edge less the channel's. By our own rule, the glass's valence edge passes over one filled level for every 20 anions, which in oxides usually puts it 0.2 to 0.7 eV under the highest, and with nitrogen can put it further. Its conduction edge passes over up to as many empty levels that are spread over fewer than ten atoms.", "notes_on_the_results": {"why_null": "Most of this design's stacks have no gap, so charge can cross their interfaces and pin the line-up. The mean barriers are left null, as are those of each stack with no gap."}, "run_times": ["r²SCAN and HSE06 on the channel's crystal in our DFT code (8 atoms): 44 s on 16 vCPUs (Intel Xeon).", "melt, quench and vibrations of the glass with PET-MAD, 6 runs (103 atoms): 1,986 to 2,089 s each on 4 vCPUs (AMD EPYC).", "r²SCAN relaxation of the glass in our DFT code, 6 runs (103 atoms): 227 to 1,022 s each on 16 vCPUs (AMD EPYC, Intel Xeon).", "levels of the glass in our DFT code, once with HSE06 and twice with dielectric-dependent PBE0, 6 runs (103 atoms): 323 to 1,323 s each on 16 vCPUs (AMD EPYC, Intel Xeon).", "melt and quench of the insulator on the channel with PET-MAD, 10 runs (231 atoms): 591 to 1,296 s each on 16 vCPUs (AMD EPYC, Intel Xeon).", "r²SCAN relaxation of the stack in our DFT code, 10 runs (231 atoms): 467 to 836 s each on 16 vCPUs (AMD EPYC, Intel Xeon)."]}